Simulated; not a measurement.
{"series": "Guests put into the same voids of amorphous Zr₄₁Si₁₁N₄₈, in which only the guest changes", "guest": "Si", "host": "amorphous Zr₄₁Si₁₁N₄₈", "what": "One extra Si atom, put in turn into each cell's roomiest void and the roomiest that lies 4.5 Å or more from that, and the lowest way that was found out of the place in which it comes to rest. That can be the site of a host atom, which it has pushed away. These are single hops, often uphill or with neighbours moving too, and not a path across the film.", "method": "Plane-wave PAW DFT in our DFT code, in neutral cells at the host's own lattice, with a Gaussian smearing of 0.1 eV and no vibrational terms. r²SCAN relaxed the atoms to about 0.025 eV/Å, and ran climbing-image elastic bands to 0.06, at the one k-point (¼, ¼, ¼) and without the program's default test that a top has only one unstable direction. Its energies are single points with a search for lower electronic states, on a shifted 2×2×2 mesh, with a smooth cutoff centred on 510 eV, and are extrapolated to no smearing. PBEsol and RPBE have the same structures, scaled to the host's volume in that functional, with no relaxation or search of their own, so a very low barrier can come out negative. They start from r²SCAN's state, or for a foreign guest from V to Ni afresh, with a moment on it.", "search": "The learned potential PET-MAD-S 1.6 let the guest fall, up to six times, to any lower state that it found within 2 Å or behind a barrier under 0.3 eV. It then pulled it in up to 16 directions until it rested in a well 2 Å or more away, and relaxed up to six of those paths. r²SCAN ran up to four of the lowest. From r²SCAN's start, another learned potential then made bands to up to 32 points around the guest, and r²SCAN ran up to three of the lowest. Where r²SCAN met a lower start, both searches proposed again from there, for up to six rounds in all. r²SCAN's lowest band from the last start that moves the guest 1.8 Å or more is given, with any that ends in a well preferred.", "definitions": "The solution energy is the cell's with the guest, less the host's and that of an atom of the guest's element. Where the host relaxed to a lower state once the guest was taken out, that state is the reference (host_settled_by_eV). The barrier is the path's top over its start, and the top over the element is the sum of those two. Any settling of the glass along the path counts in its top and end. An element's reference is its crystal, relaxed in each functional: diamond-type Si. A rate is (kT/h) exp(−barrier/kT), with that prefactor assumed, for a guest that is already at the start. It ignores the hop back, and so is no rate of diffusion. Neighbours lie within 0.45 Å of the sum of the two covalent radii. Charges and volumes are Bader's, and are null where the program warned of unstable basins at or beside the guest, and for Be, whose charges proved erratic. Moments are Hirshfeld's, and in a host that is otherwise no magnet a small one on the cell alone may be an artefact. atoms_near lists those within 3.6 Å of the guest, by their x, y and z from it in Å. band is at the one k-point, and gives each image's distance of the guest from its start in Å, and its energy in eV. Of the other bands, an unfinished one was usually stopped as too high, so its top is no saddle, and one to no well ends under 0.05 eV below its top. band's_warnings are the program's own codes. estimated_change_at_a_relaxed_volume_eV comes from the pressures and the bulk modulus, and isn't included in any value.", "lab_check": "This missed its check. It rests on three loose measurements of Cu's activation energy, with a mark of 25% on average. The last probably includes the energy of solution, and our mean top over the element is 58% under it. We found no value that we could use for amorphous Ta–N, Ta–Si–N, Ti–Si–N, W–N or a carbide. In 32 scored cases in metallic glasses the same barrier was on average 53% off, and too low in all. So these single hops' barriers and rates shouldn't be taken for those of long-range diffusion. No solution energy was checked.", "known_errors": "Sites differ, so in nitrides and carbides a case's mean solution energy has a standard error of about 0.24 eV (34% of its typical size), and its mean barrier one of 0.23 eV (18%). In other hosts those are 0.16 eV (26%) and 0.18 eV (16%). A missed path leaves a barrier too high, and a missed site leaves a solution energy too high and usually its barrier too low. A settling of the glass that no run exposed counts as binding, and leaves a solution energy too low. The later rounds of the search lowered the first round's top by over 0.1 eV in 161 of 791 voids. In 5% of hops the motion across the top is chiefly the host's, so the barrier of the guest's own step may differ. In 15 cases, a search twice as hard from another seed moved 90 solution energies by a mean of 0.24 eV (31% of their mean size): 22 down and 14 up by over 0.1 eV, and at worst by 2.0. It moved 88 barriers by a mean of 0.29 eV (22% of their mean size): 22 down and 24 up by over 0.1 eV, and at worst by 2.5. It moved those 15 cases' mean barriers by a mean of 0.16 eV (12% of their mean size). Going from the one k-point to the mesh moved 1309 barriers of voids and vacancies by a mean of 0.05 eV (5% of their mean size), and a 3×3×3 mesh then moved 16 voids' barriers by a mean of 0.02 eV (1% of their mean size). VASP's r²SCAN, on the same structures, differed from 23 barriers by a mean of 0.005 eV (0.5% of their mean size). The test of a top's order left 13 voids' barriers unchanged, 12 of them in metallic glasses. Three more, in trial cells of nitrides, gave no comparison, as the repeat found a lower start. No larger cell was tried.", "the_host": {"cells": "3 periodic cells with no surface, chosen from four or five for a low energy and no strong Bragg peak, though so small a cell can be partly ordered or demixed. Learned potentials quenched them from the melt (NEP89, under 1 GPa, at about 100 and 500 K/ps; PET-MAD-S 1.6 at about 200 K/ps), with springs to keep hot anions from pairing. The learned PET-MAD-S 1.6 annealed each briefly and kept whichever of 430 or more local disturbances, swaps of unlike atoms among them, lowered it, and r²SCAN relaxed it to about zero stress. Such a glass can still settle further, and a deposited film can be more porous, less pure or crystalline.", "atoms_in_a_cell": {"N": 54, "Si": 12, "Zr": 46}, "in_r²SCAN_without_spin": {"density_g_cm3": 5.44, "one_cell's_rough_bulk_modulus_GPa": 140, "states_at_the_Fermi_level_per_eV_and_atom": 0.15}}, "over_the_voids": {"solution_energy_eV": {"count": 6, "mean": {"r²SCAN": 0.47, "PBEsol": 0.07, "RPBE": 0.52}, "r²SCAN's_range": [-0.17, 0.89], "r²SCAN's_standard_error": 0.17, "methods'_agreement_beyond_0.05_eV": {"on_each_member's_sign": {"agree": 4, "disagree": 1, "too_close_to_tell": 1}, "on_each_pair's_order": {"agree": 12, "disagree": 2, "too_close_to_tell": 1}}}, "barrier_eV": {"count": 6, "mean": {"r²SCAN": 0.86, "PBEsol": 0.78, "RPBE": 0.73}, "r²SCAN's_standard_error": 0.12, "methods'_agreement_beyond_0.05_eV": {"on_each_member's_sign": {"agree": 6, "disagree": 0}, "on_each_pair's_order": {"agree": 10, "disagree": 2, "too_close_to_tell": 3}}}, "top_over_the_element_eV": {"count": 6, "mean": {"r²SCAN": 1.32, "PBEsol": 0.85, "RPBE": 1.25}, "r²SCAN's_range": [1.86], "r²SCAN's_standard_error": 0.16, "methods'_agreement_beyond_0.05_eV": {"on_each_member's_sign": {"agree": 6, "disagree": 0}, "on_each_pair's_order": {"agree": 13, "disagree": 2}}}}, "voids": [{"cell": 1, "took_the_site_of_a_host_atom": "Si", "solution_energy_eV": {"r²SCAN": 0.74, "PBEsol": 0.34, "RPBE": 0.8}, "barrier_eV": {"r²SCAN": 0.83, "PBEsol": 0.74, "RPBE": 0.76}, "top_over_the_element_eV": {"r²SCAN": 1.57, "PBEsol": 1.08, "RPBE": 1.56}, "end_over_start_eV": {"r²SCAN": 0.5, "PBEsol": 0.33, "RPBE": 0.42}, "log10_of_the_hop's_rate_per_s": {"100 °C": {"r²SCAN": 1.7, "PBEsol": 2.9, "RPBE": 2.6, "spread": 1.2}, "400 °C": {"r²SCAN": 7.0, "PBEsol": 7.6, "RPBE": 7.5, "spread": 0.6}}, "in_r²SCAN": {"start's_distance_from_the_void_Å": 3.4, "at_the_start": {"neighbours": {"Si": {"count": 2, "shortest_Å": 2.47, "mean_Å": 2.47}, "Zr": {"count": 6, "shortest_Å": 2.64, "mean_Å": 2.84}}, "charge_e": -1.29, "volume_Å³": 23.3, "moment_μB": 0.0, "atoms_near": "Si 2.26 0.03 -1.00; Si 1.53 1.81 0.74; Zr -1.18 2.36 0.17; Zr -2.44 -0.66 -0.98; Zr 2.03 -1.20 1.57; Zr -0.72 -2.73 0.66; Zr 0.51 -1.27 -2.57; Zr 0.72 1.68 -2.43; N -1.04 -2.50 -1.48; N -2.59 -1.58 1.05; N -2.54 1.64 -1.50; N -1.32 2.03 2.39; Zr -2.73 0.31 2.01"}, "host_atoms_displaced_over_1_Å_at_the_start": {"Si": 1}, "rise_in_the_cell's_pressure_on_insertion_GPa": 0.4, "estimated_change_at_a_relaxed_volume_eV": {"solution_energy": -0.01, "barrier": 0.0}, "at_the_top": {"neighbours": {"Si": {"count": 2, "shortest_Å": 2.36, "mean_Å": 2.39}, "Zr": {"count": 4, "shortest_Å": 2.64, "mean_Å": 2.78}}, "charge_e": -0.82, "volume_Å³": 22.5, "moment_μB": 0.0, "atoms_near": "Si 1.36 -0.42 -1.88; Si 1.56 1.74 -0.63; N -1.29 1.87 1.08; Zr -1.07 2.11 -1.16; Zr 2.11 -1.58 0.43; Zr -2.68 0.09 0.72; Zr -0.66 -2.89 -0.57; N -2.57 -1.82 -0.28; Zr -2.34 -0.86 -2.31; N 0.79 -3.12 1.19; Zr -0.90 1.42 3.17"}, "moving_most_across_the_top": "Si, 2.4 Å from the guest", "at_the_end": {"neighbours": {"N": {"count": 2, "shortest_Å": 1.82, "mean_Å": 1.89}, "Si": {"count": 1, "shortest_Å": 2.46, "mean_Å": 2.46}, "Zr": {"count": 6, "shortest_Å": 2.68, "mean_Å": 2.9}}, "charge_e": 0.86, "volume_Å³": 15.3, "moment_μB": 0.0}, "jump_Å": 2.64, "neighbours_left_behind": 5, "other_atoms_that_moved_over_1_Å": ["Si 2.0"], "band": [[0.0, 0.0], [0.2, 0.13], [0.6, 0.62], [0.9, 0.83], [1.3, 0.9], [1.6, 0.84], [2.0, 0.52], [2.1, 0.34], [2.2, 0.4], [2.6, 0.58]], "band's_warnings": ["neb_end_point"], "other_bands'_tops_eV": ["0.90", "0.90", "1.83 (unfinished)", "2.55 (unfinished)", "2.53 (unfinished)"], "moved_with_spin": false, "rise_in_the_cell's_pressure_from_start_to_top_GPa": -0.03}}, {"cell": 1, "solution_energy_eV": {"r²SCAN": 0.89, "PBEsol": 0.47, "RPBE": 1.01}, "end_over_start_eV": {"RPBE": 0.01}, "log10_of_the_hop's_rate_per_s": {"100 °C": {"r²SCAN": 7.3, "PBEsol": 5.9, "RPBE": 7.9, "spread": 2.0}, "400 °C": {"r²SCAN": 10.1, "PBEsol": 9.3, "RPBE": 10.4, "spread": 1.1}}, "in_r²SCAN": {"start's_distance_from_the_void_Å": 0.6, "at_the_start": {"neighbours": {"N": {"count": 1, "shortest_Å": 1.88, "mean_Å": 1.88}, "Si": {"count": 1, "shortest_Å": 2.65, "mean_Å": 2.65}, "Zr": {"count": 5, "shortest_Å": 2.66, "mean_Å": 2.78}}, "charge_e": -0.39, "volume_Å³": 19.7, "moment_μB": 0.0, "atoms_near": "N -1.43 -1.08 -0.57; Si -0.43 -1.80 -1.89; Zr -1.70 0.81 -1.88; Zr 2.13 -1.62 0.49; Zr 0.37 0.87 2.57; Zr -2.51 0.18 1.08; Zr 1.45 0.85 -2.54; N 2.16 -0.27 2.14; N -0.22 -0.51 -3.01; N 0.69 -2.81 -1.03; N 1.43 2.36 1.45; N -2.13 2.32 -0.06; N 2.95 1.47 -1.04; Si -0.84 -2.09 2.67; N -0.09 2.60 -2.42; N -1.79 1.20 2.87"}, "host_atoms_displaced_over_1_Å_at_the_start": {}, "rise_in_the_cell's_pressure_on_insertion_GPa": 0.16, "estimated_change_at_a_relaxed_volume_eV": {"solution_energy": 0.0, "barrier": -0.01}, "at_the_top": {"neighbours": {"N": {"count": 1, "shortest_Å": 1.83, "mean_Å": 1.83}, "Si": {"count": 1, "shortest_Å": 2.24, "mean_Å": 2.24}, "Zr": {"count": 5, "shortest_Å": 2.54, "mean_Å": 2.86}}, "charge_e": -0.18, "volume_Å³": 20.6, "moment_μB": 0.1, "cell's_moment_μB": 0.6, "atoms_near": "N 1.52 1.01 -0.02; Si -1.62 -1.21 0.97; Zr 1.80 -0.60 -1.68; Zr -0.10 2.57 0.69; Zr -2.66 1.05 -0.76; Zr 0.93 -2.77 0.87; Zr -1.44 -2.24 -1.55; N -2.00 -0.09 -2.54; N 0.74 2.10 2.48; N -2.23 2.31 0.99; N 0.31 -1.64 -2.98; Zr 2.60 1.11 1.95; N 2.61 -2.20 -0.74"}, "moving_most_across_the_top": "the guest", "at_the_end": {"neighbours": {"N": {"count": 1, "shortest_Å": 1.8, "mean_Å": 1.8}, "Si": {"count": 1, "shortest_Å": 2.28, "mean_Å": 2.28}, "Zr": {"count": 5, "shortest_Å": 2.63, "mean_Å": 2.82}}, "charge_e": -0.13, "volume_Å³": 19.2, "moment_μB": 0.0}, "jump_Å": 3.45, "neighbours_left_behind": 5, "other_atoms_that_moved_over_1_Å": [], "band": [[0.0, 0.0], [0.4, 0.13], [0.9, 0.04], [1.2, 0.03], [1.4, 0.31], [1.9, 0.21], [2.3, 0.44], [2.8, 0.32], [3.2, 0.26], [3.5, 0.16]], "band's_warnings": ["neb_end_point"], "other_bands'_tops_eV": ["0.44", "0.61", "1.50", "0.80 (unfinished)", "0.93 (unfinished)"], "moved_with_spin": false, "rise_in_the_cell's_pressure_from_start_to_top_GPa": 0.33}}, {"cell": 2, "doubts": ["Some of these results are doubtful; see the notes after them."], "solution_energy_eV": {"r²SCAN": 0.68, "PBEsol": 0.51, "RPBE": 0.72}, "barrier_eV": {"r²SCAN": 0.68, "PBEsol": 0.5, "RPBE": 0.48}, "top_over_the_element_eV": {"r²SCAN": 1.36, "PBEsol": 1.01, "RPBE": 1.2}, "end_over_start_eV": {"r²SCAN": 0.48, "PBEsol": 0.24, "RPBE": 0.38}, "log10_of_the_hop's_rate_per_s": {"100 °C": {"r²SCAN": 3.7, "PBEsol": 6.2, "RPBE": 6.4, "spread": 2.7}, "400 °C": {"r²SCAN": 8.0, "PBEsol": 9.4, "RPBE": 9.5, "spread": 1.5}}, "host_settled_by_eV": {"r²SCAN": 0.36}, "in_r²SCAN": {"start's_distance_from_the_void_Å": 0.9, "at_the_start": {"neighbours": {"Si": {"count": 2, "shortest_Å": 2.28, "mean_Å": 2.35}, "Zr": {"count": 3, "shortest_Å": 2.73, "mean_Å": 2.85}}, "charge_e": -0.79, "volume_Å³": 22.8, "moment_μB": 0.0, "cell's_moment_μB": 0.3, "atoms_near": "Si 0.93 2.05 -0.31; Si 0.89 -2.20 -0.46; Zr -2.52 1.03 -0.13; Zr 2.68 0.43 1.01; Zr 1.84 -0.34 -2.25; N -2.43 -0.92 -1.54; N -0.69 -2.99 -0.43; Zr -1.31 0.70 -3.00; N 1.82 -1.25 2.62; N -0.65 1.26 3.19; N -1.70 -2.03 2.28; Zr -0.45 -0.79 3.39; Zr -0.21 2.89 2.00; Zr -2.70 -2.28 0.33"}, "host_atoms_displaced_over_1_Å_at_the_start": {"Zr": 1}, "rise_in_the_cell's_pressure_on_insertion_GPa": 1.03, "estimated_change_at_a_relaxed_volume_eV": {"solution_energy": 0.0, "barrier": -0.04}, "at_the_top": {"neighbours": {"N": {"count": 1, "shortest_Å": 1.81, "mean_Å": 1.81}, "Si": {"count": 3, "shortest_Å": 2.27, "mean_Å": 2.47}, "Zr": {"count": 1, "shortest_Å": 2.63, "mean_Å": 2.63}}, "charge_e": 0.21, "volume_Å³": 18.6, "moment_μB": 0.0, "cell's_moment_μB": 0.3, "atoms_near": "N -0.31 -0.28 1.76; Si -1.22 -1.06 -1.59; Si 1.77 0.03 -1.74; Zr 0.76 2.49 -0.34; Si -0.08 -2.05 1.67; Si 0.36 1.00 2.81; N 0.74 2.35 1.77; Zr 0.97 -2.74 -1.61; N -1.58 -2.82 1.27; Zr -0.28 0.89 -3.39; Zr -2.61 0.34 2.42"}, "moving_most_across_the_top": "the guest", "at_the_end": {"neighbours": {"N": {"count": 1, "shortest_Å": 1.95, "mean_Å": 1.95}, "Si": {"count": 2, "shortest_Å": 2.39, "mean_Å": 2.43}, "Zr": {"count": 2, "shortest_Å": 2.64, "mean_Å": 2.81}}, "charge_e": -0.01, "volume_Å³": 19.2, "moment_μB": 0.0}, "jump_Å": 3.57, "neighbours_left_behind": 3, "other_atoms_that_moved_over_1_Å": ["Si 1.4"], "band": [[0.0, 0.0], [0.3, 0.19], [0.5, 0.28], [0.7, 0.26], [1.2, 0.54], [1.6, 0.45], [1.8, 0.51], [2.2, 0.59], [2.7, 0.67], [3.1, 0.59], [3.6, 0.46]], "other_bands'_tops_eV": ["0.67", "0.86", "0.97", "1.13", "1.33", "0.98 (unfinished)"], "moved_with_spin": false, "rise_in_the_cell's_pressure_from_start_to_top_GPa": 0.64}, "notes_on_the_results": {"doubts": ["The host settled by 0.4 eV around this guest, so its cell is no longer quite the one that other guests met."]}}, {"cell": 2, "solution_energy_eV": {"r²SCAN": 0.56, "PBEsol": 0.06, "RPBE": 0.56}, "barrier_eV": {"PBEsol": 1.15, "RPBE": 1.23}, "top_over_the_element_eV": {"r²SCAN": 1.86, "PBEsol": 1.21, "RPBE": 1.79}, "end_over_start_eV": {"r²SCAN": 0.82, "PBEsol": 0.83, "RPBE": 0.72}, "log10_of_the_hop's_rate_per_s": {"100 °C": {"r²SCAN": -4.7, "PBEsol": -2.6, "RPBE": -3.7, "spread": 2.1}, "400 °C": {"r²SCAN": 3.4, "PBEsol": 4.5, "RPBE": 3.9, "spread": 1.1}}, "in_r²SCAN": {"start's_distance_from_the_void_Å": 2.1, "at_the_start": {"neighbours": {"N": {"count": 3, "shortest_Å": 1.72, "mean_Å": 1.76}, "Si": {"count": 1, "shortest_Å": 2.35, "mean_Å": 2.35}, "Zr": {"count": 4, "shortest_Å": 2.81, "mean_Å": 2.88}}, "charge_e": 2.24, "volume_Å³": 8.1, "moment_μB": 0.0, "atoms_near": "N 0.28 0.07 -1.70; N -1.27 1.17 0.38; N -0.57 -1.69 0.15; Si 1.14 -0.31 2.03; Zr -2.04 -0.91 1.70; Zr 0.38 -2.24 -1.79; Zr 0.39 2.25 1.81; Zr -2.35 -0.21 -1.72; Si 1.47 1.09 -2.57; Zr -1.09 2.96 -1.24; N -3.24 -1.13 -0.03; Zr 1.02 -3.13 1.02; N 2.33 -2.49 -0.73; N 1.29 2.72 -1.96"}, "host_atoms_displaced_over_1_Å_at_the_start": {}, "rise_in_the_cell's_pressure_on_insertion_GPa": 0.52, "estimated_change_at_a_relaxed_volume_eV": {"solution_energy": -0.01, "barrier": 0.01}, "at_the_top": {"neighbours": {"N": {"count": 1, "shortest_Å": 1.81, "mean_Å": 1.81}, "Si": {"count": 2, "shortest_Å": 2.39, "mean_Å": 2.44}, "Zr": {"count": 3, "shortest_Å": 2.68, "mean_Å": 3.0}}, "charge_e": 0.56, "volume_Å³": 16.5, "moment_μB": 0.1, "cell's_moment_μB": 0.8, "atoms_near": "N -0.71 -0.40 -1.62; N -2.21 0.68 0.58; Si 0.28 -0.88 2.21; Si 0.71 0.64 -2.29; Zr -0.39 1.77 1.98; N -1.47 -2.60 0.45; N 0.41 2.33 -1.89; Zr -0.42 -2.72 -1.46; Zr -1.88 2.42 -0.95; Si 1.00 3.18 -0.46; Zr -3.04 -0.62 -1.34; N -0.37 3.32 0.57; N 1.56 -3.03 -0.49; Zr 2.81 -1.80 0.86; Zr -2.65 -1.36 1.82"}, "moving_most_across_the_top": "the guest", "at_the_end": {"neighbours": {"N": {"count": 1, "shortest_Å": 1.96, "mean_Å": 1.96}, "Si": {"count": 1, "shortest_Å": 2.27, "mean_Å": 2.27}, "Zr": {"count": 4, "shortest_Å": 2.63, "mean_Å": 2.81}}, "charge_e": -0.03, "volume_Å³": 18.8, "moment_μB": 0.0}, "jump_Å": 2.23, "neighbours_left_behind": 6, "other_atoms_that_moved_over_1_Å": [], "band": [[0.0, 0.0], [0.2, 0.25], [0.6, 0.75], [0.9, 1.34], [1.4, 0.89], [1.5, 0.88], [1.8, 0.93], [1.9, 0.42], [1.9, 0.75], [2.2, 0.88]], "band's_warnings": ["neb_end_point"], "other_bands'_tops_eV": ["1.34", "1.34", "1.34", "1.61 (unfinished)"], "moved_with_spin": false, "rise_in_the_cell's_pressure_from_start_to_top_GPa": -0.44}}, {"cell": 3, "doubts": ["Some of these results are doubtful; see the notes after them."], "solution_energy_eV": {"r²SCAN": 0.09, "PBEsol": -0.91, "RPBE": 0.17}, "barrier_eV": {"r²SCAN": 1.04, "PBEsol": 1.26, "RPBE": 0.9}, "top_over_the_element_eV": {"r²SCAN": 1.14, "PBEsol": 0.35, "RPBE": 1.07}, "end_over_start_eV": {"PBEsol": 1.17, "RPBE": 0.68}, "log10_of_the_hop's_rate_per_s": {"100 °C": {"r²SCAN": -1.2, "PBEsol": -4.1, "RPBE": 0.7, "spread": 4.8}, "400 °C": {"r²SCAN": 5.3, "PBEsol": 3.7, "RPBE": 6.4, "spread": 2.7}}, "host_settled_by_eV": {"r²SCAN": 0.41}, "in_r²SCAN": {"start's_distance_from_the_void_Å": 3.1, "at_the_start": {"neighbours": {"N": {"count": 4, "shortest_Å": 1.72, "mean_Å": 1.76}, "Zr": {"count": 3, "shortest_Å": 2.7, "mean_Å": 2.93}}, "charge_e": 3.12, "volume_Å³": 3.6, "moment_μB": 0.0, "atoms_near": "N -1.63 -0.48 -0.26; N 1.09 -0.29 -1.34; N 0.65 -0.20 1.62; N -0.12 1.80 0.11; Zr 1.17 1.80 -1.65; Zr -2.23 1.51 -1.40; Zr 1.58 1.85 1.85; Si 1.87 -1.30 2.22; Zr -1.06 0.17 3.14; N -0.61 1.96 -2.70; N 1.44 -2.77 1.37; Zr -0.36 -3.47 0.16; Zr -3.46 -0.80 0.57"}, "host_atoms_displaced_over_1_Å_at_the_start": {"N": 1, "Si": 2, "Zr": 3}, "rise_in_the_cell's_pressure_on_insertion_GPa": -0.63, "estimated_change_at_a_relaxed_volume_eV": {"solution_energy": 0.01, "barrier": -0.02}, "at_the_top": {"neighbours": {"N": {"count": 2, "shortest_Å": 1.72, "mean_Å": 1.73}, "Zr": {"count": 3, "shortest_Å": 2.69, "mean_Å": 3.06}}, "charge_e": 1.67, "volume_Å³": 12.9, "moment_μB": 0.0, "atoms_near": "N 1.26 0.66 -0.96; N -1.61 0.65 0.08; Zr 0.02 -2.57 0.79; N 0.91 0.88 2.46; Zr 1.39 2.74 -0.91; N 1.78 -1.76 2.06; N 0.10 3.19 0.66; Zr -1.82 2.63 -0.72; Si -1.44 -1.83 -2.39"}, "moving_most_across_the_top": "the guest", "at_the_end": {"neighbours": {"N": {"count": 2, "shortest_Å": 1.73, "mean_Å": 1.74}, "Zr": {"count": 3, "shortest_Å": 2.69, "mean_Å": 3.09}}, "charge_e": 1.49, "volume_Å³": 14.4, "moment_μB": 0.0}, "jump_Å": 1.83, "neighbours_left_behind": 3, "other_atoms_that_moved_over_1_Å": [], "band": [[0.0, 0.0], [0.3, 0.51], [0.7, 0.48], [0.9, 0.36], [0.9, 0.46], [1.0, 0.75], [1.3, 1.0], [1.7, 0.9], [1.8, 0.82]], "other_bands'_tops_eV": ["1.99 (unfinished)", "2.27 (unfinished)", "2.43 (unfinished)"], "moved_with_spin": false, "rise_in_the_cell's_pressure_from_start_to_top_GPa": 0.77}, "notes_on_the_results": {"doubts": ["The guest was still finding lower places when its search ended, so fewer ways out of the last were tried.", "The host settled by 0.4 eV around this guest, so its cell is no longer quite the one that other guests met."]}}, {"cell": 3, "took_the_site_of_a_host_atom": "Si", "solution_energy_eV": {"r²SCAN": -0.17, "PBEsol": -0.04, "RPBE": -0.14}, "end_over_start_eV": {"PBEsol": 0.1, "RPBE": 0.36}, "log10_of_the_hop's_rate_per_s": {"100 °C": {"r²SCAN": 1.0, "PBEsol": 5.9, "RPBE": 4.3, "spread": 4.9}, "400 °C": {"r²SCAN": 6.5, "PBEsol": 9.3, "RPBE": 8.4, "spread": 2.8}}, "in_r²SCAN": {"start's_distance_from_the_void_Å": 2.3, "at_the_start": {"neighbours": {"Si": {"count": 1, "shortest_Å": 2.33, "mean_Å": 2.33}, "Zr": {"count": 6, "shortest_Å": 2.65, "mean_Å": 2.95}}, "charge_e": -1.21, "volume_Å³": 27.2, "moment_μB": 0.0, "atoms_near": "Si -1.53 -0.29 1.74; Zr -2.31 0.23 -1.28; Zr 2.61 0.83 -0.23; Zr -1.41 2.40 0.86; Zr -1.46 -2.67 0.05; Zr 0.67 0.83 2.86; N -0.08 -2.77 -1.65; N 2.43 1.35 1.73; Zr 2.00 -2.31 -1.22; Si 0.99 -2.93 1.34; N 2.73 -0.33 -2.04"}, "host_atoms_displaced_over_1_Å_at_the_start": {"N": 1, "Si": 1}, "rise_in_the_cell's_pressure_on_insertion_GPa": 1.88, "estimated_change_at_a_relaxed_volume_eV": {"solution_energy": -0.12, "barrier": 0.01}, "at_the_top": {"neighbours": {"Si": {"count": 2, "shortest_Å": 2.35, "mean_Å": 2.36}, "Zr": {"count": 4, "shortest_Å": 2.7, "mean_Å": 2.86}}, "charge_e": -0.43, "volume_Å³": 18.4, "moment_μB": 0.0, "atoms_near": "Si -0.92 -2.16 -0.05; Si -0.95 -0.82 2.01; N 2.30 -0.07 0.91; N 0.57 2.53 0.07; Zr -0.22 2.04 -1.75; Zr 0.24 -1.17 -2.47; Zr -1.11 2.06 1.55; Si -2.72 1.14 -0.37; Zr 2.11 1.94 1.35; N 0.30 -1.25 3.13; N 2.57 -1.05 -2.00; Zr 2.08 -1.57 2.36; N 0.76 0.96 -3.31"}, "moving_most_across_the_top": "the guest", "at_the_end": {"neighbours": {"N": {"count": 1, "shortest_Å": 1.84, "mean_Å": 1.84}, "Si": {"count": 2, "shortest_Å": 2.41, "mean_Å": 2.42}, "Zr": {"count": 5, "shortest_Å": 2.79, "mean_Å": 2.96}}, "charge_e": 0.3, "volume_Å³": 15.5, "moment_μB": 0.0}, "jump_Å": 2.95, "neighbours_left_behind": 4, "other_atoms_that_moved_over_1_Å": ["Zr 1.1"], "band": [[0.0, 0.0], [0.9, 0.61], [1.5, 0.49], [1.8, 0.63], [2.0, 0.41], [2.6, 0.87], [3.0, 0.52]], "other_bands'_tops_eV": ["1.25", "1.66 (unfinished)", "1.54 (unfinished)"], "moved_with_spin": false, "rise_in_the_cell's_pressure_from_start_to_top_GPa": -0.09}}], "run_times": ["a search for paths on the learned potential PET-MAD-S 1.6 (113 atoms): 3,763 s on 16 vCPUs (AMD EPYC).", "r²SCAN relaxations and elastic bands in our DFT code, for a guest in a void, 18 runs (113 atoms): 25 to 148 s each on one H100.", "searches for saddles and their ends with a learned potential, and not DFT, 10 runs (113 atoms): 93 to 259 s each on one shared H100.", "searches for lower electronic states, and single points in r²SCAN, PBEsol and RPBE, in our DFT code, 8 runs (112 to 113 atoms): 27 to 117 s each on one H100.", "a search for paths on the learned potential PET-MAD-S 1.6, 2 runs (113 atoms): 1,505 to 2,896 s each on 4 vCPUs (AMD EPYC, Intel Xeon).", "r²SCAN relaxation of an element's crystal in our DFT code (2 atoms): 6 s on 8 vCPUs (AMD EPYC).", "PBEsol relaxation of an element's crystal in our DFT code (2 atoms): 5 s on 8 vCPUs (AMD EPYC).", "RPBE relaxation of an element's crystal in our DFT code (2 atoms): 6 s on 8 vCPUs (AMD EPYC).", "searches for lower electronic states, and single points in r²SCAN, PBEsol and RPBE, in our DFT code, 3 runs (112 atoms): 25 to 44 s each on one H200."]}